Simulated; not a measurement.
{"formula": "Sr2BiGaO6", "space_group": "I4/m", "property": "surface energy and band edges", "of": {"face": "(1 0 1)", "termination": "half a plane of Ga, with O at 0.88 Å beneath it as cut"}, "method": {"name": "r²SCAN on a slab, with HSE06 for the band edges that are marked so", "program": "dft", "known_error": "In our tests on ten faces, ionisation energies were on average 0.4 eV off in HSE06 and 0.8 in r²SCAN, and up to 1.1 and 1.7 too low (MgO), and seven faces' affinities 0.3 and 0.4 eV off on average, and up to 0.9 and 1.2; the surface energy is untested."}, "notes": ["The band edges are the crystal's own, and leave out the face's states in the gap.", "The cut leaves half of one plane on each side, and a face that ends in a whole plane can have very different values.", "The slab is bare and stoichiometric. A learned potential (PET-OMat) chose its cut and starting positions, from which r²SCAN relaxed it, with its middle held. A reconstruction may have been missed."], "values": {"surface_energy_J_per_m2": 1.22, "ionisation_energy_eV": 5.56, "electron_affinity_eV": 4.56, "ionisation_energy_hse06_eV": 6.24, "electron_affinity_hse06_eV": 4.48, "gap_at_face_eV": 0.64, "filled_surface_states_above_valence_top_eV": 0.36, "tensile_surface_stress_averaged_over_directions_N_per_m": -1.2, "outer_atoms_move_out_from_slab_middle_A": {"Ga": -0.68}}, "structure": {"cell": {"a": 5.623, "c": 8.225}, "sites": [["Sr", "4d", 0, 0.5, 0.25], ["Bi", "2a", 0, 0, 0], ["Ga", "2b", 0, 0, 0.5], ["O", "4e", 0, 0, 0.2544], ["O", "8h", 0.2058, 0.3096, 0]], "relaxed_in": "r²SCAN", "starting_structure": "a calculated one from the Alexandria database", "slab": {"atoms": 100, "thickness_A": 23.2, "surface_cell": {"a": 5.72, "b": 9.8, "gamma": 91.1}}}, "ground_state": {"method": "r²SCAN", "program": "dft", "energy_above_hull_meV_per_atom": 22, "magnetic_order": "none"}, "notes_on_the_results": {"notes": ["The cut breaks 14.3 Sr–O (2.59 to 2.81 Å) and 10.7 Ga–O (1.97 to 2.02 Å) bonds per nm², besides 7.1 Sr–O (3.16 Å) contacts, for the two new faces together.", "The values leave out spin–orbit coupling, which takes the crystal's gap from 1.00 to 1.02 eV, and can move both band edges.", "The remaining notes are on the crystal's structure and ground state.", "At its size, the gap in r²SCAN is typically 20 to 40% too narrow, by our tests, and can be under half the real one."]}, "run_times": {"this_property": ["The learned potential PET-OMat, first guess at the structure, which DFT may not use (10 atoms): 8 s on 4 vCPUs (AMD EPYC).", "The learned potential PET-OMat, screening and relaxations of candidate slabs, 3 runs (at most 128 atoms): from 78 s (1 face) to 13 min (12 faces) on 16 vCPUs (AMD EPYC), summing to 17 min.", "r²SCAN single point, 11 runs: from 10 s (10 atoms, 1,700 k-points) to 74 s (100 atoms, 15 k-points, cell with vacuum) on 16 vCPUs, summing to 5.1 min.", "r²SCAN single point, 5 runs: from 19 s (30 atoms, 9 k-points, cell with vacuum) to 37 s (10 atoms, 225 k-points) on 4 vCPUs (Intel Xeon), summing to 2.3 min.", "r²SCAN relaxation in a fixed cell, 6 runs (cell with vacuum): from 12 s (30 atoms, 16 k-points, 5 steps) to 1.8 min (100 atoms, 12 k-points, 8 steps) on 16 vCPUs, summing to 4.0 min.", "r²SCAN single point with band energies, 3 runs (cell with vacuum): from 30 s (50 atoms, 25 k-points, bands at 20 k-points) to 5.2 min (100 atoms, 15 k-points, bands at 22 k-points) on 16 vCPUs, summing to 6.3 min.", "r²SCAN single point with band energies (10 atoms, 5×5×5 k-mesh, bands at 1 k-point): 14 s on 4 vCPUs (Intel Xeon).", "HSE06 single point with band energies (10 atoms, 5×5×5 k-mesh, bands at 2 k-points): 10 s on 16 vCPUs (AMD EPYC).", "HSE06 single point, 3 runs (cell with vacuum): from 31 s (30 atoms, 9 k-points) to 2.0 min (60 atoms, 6 k-points) on 16 vCPUs (Intel Xeon), summing to 3.1 min.", "Together these used 9.7 vCPU-hours.", "These runs were for 4 cuts of its faces together."]}}